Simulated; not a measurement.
{"formula": "TlUF5", "space_group": "P2_1/c", "property": "effective masses", "method": {"name": "r²SCAN+U without spin–orbit coupling or phonons, as the bare bands' conductivity masses, averaged over each edge's carriers at 300 K", "program": "The DFT code and BoltzTraP2 26.3.1"}, "notes": ["A carrier's mass is the harmonic mean over directions.", "The distance to the next band is the least at one k-point, among the states within 0.1 eV of the edge.", "A density-of-states mass is that of one band with both spins which would hold as many carriers.", "The moments are held in their order, which a real crystal may have lost at 300 K. Another order, even of nearly the same energy, can halve or double a heavy mass.", "Values are capped at 50 mₑ. A heavier mass is only rough, and the interpolation's noise can make it far too light.", "These masses can depend strongly on the U, and with the same U two codes differed by a quarter in one of our tests. Real carriers in such a crystal may hop as small polarons, which are left out.", "In reality an actinide's 5f bands are much changed by spin–orbit coupling and by correlation, which are left out, so the figures for any edge that is made of them are only a rough guide.", "Coordinates of k are in the reciprocal axes of the conventional cell.", "The remaining notes are on the crystal's structure and ground state.", "A real form can lie above another if it is made at high pressure or temperature. DFT can also misrank two forms, as r²SCAN puts rutile above anatase, and hcp Co above bcc.", "The ground state's moments on uranium are the spins alone, without the orbital moments that spin–orbit coupling brings. The real moments on uranium, and their order, may be quite different, or they may vanish.", "In our tests on UO₂, CeO₂ and CeF₃, the gap in r²SCAN+U was about 1 to 3 eV too narrow (against the measured gaps in Chen and Kaltsoyannis, J. Phys. Chem. C 126, 11426, 2022; Lukens et al., Chemical Science, 2023; and Itoh et al., Journal of Luminescence, 2009).", "With spin–orbit coupling a gap in r²SCAN+U is usually too narrow, so it needn't be nearer the real one than the gap without.", "r²SCAN+U can choose the wrong magnetic order, or give one to a crystal that really has none."], "caution": "Some of these results are doubtful; see the notes after them.", "values": {"electron_mass_mₑ": "over 50", "electron_masses_by_direction_mₑ": {"along c": 34, "normal to the bc plane": "over 50", "along b": "over 50"}, "electron_density_of_states_mass_mₑ": 15, "effective_density_of_conduction_states_at_300_K_per_cm3": 1.5e+21, "conduction_bottom_at": "zone-boundary point k = (0.5, 0.5, 0)", "distance_to_the_next_conduction_band_of_its_spin_eV": 0.0, "distance_to_the_conduction_bottom_of_the_other_spin_eV": 0.93, "hole_mass_mₑ": 24, "hole_masses_by_direction_mₑ": {"along c": 8.8, "along b": "over 50", "normal to the bc plane": "over 50"}, "hole_density_of_states_mass_mₑ": 11, "effective_density_of_valence_states_at_300_K_per_cm3": 9.5e+20, "valence_top_at": "Γ", "distance_to_the_next_valence_band_of_its_spin_eV": 0.0, "distance_to_the_valence_top_of_the_other_spin_eV": 2.16}, "structure": {"cell": {"a": 8.162, "b": 13.892, "c": 8.251, "beta": 100.69}, "sites": [["Tl", "4e", 0.2155, 0.0151, 0.3114], ["Tl", "4e", 0.2816, 0.0139, 0.7868], ["U", "4e", 0.063, 0.7491, 0.5569], ["U", "4e", 0.495, 0.7494, 0.4217], ["F", "4e", 0.0442, 0.5959, 1.0233], ["F", "4e", 0.0285, 0.1077, 0.897], ["F", "4e", 0.0264, 0.1941, 0.2112], ["F", "4e", 0.2169, 0.6908, 0.8281], ["F", "4e", 0.2201, 0.2247, 0.5111], ["F", "4e", 0.2821, 0.6498, 0.4962], ["F", "4e", 0.3436, 0.6875, 0.1543], ["F", "4e", 0.4056, 0.2033, 0.8084], ["F", "4e", 0.4174, 0.103, 0.1045], ["F", "4e", 0.4842, 0.0951, 0.5576]], "relaxed_in": "r²SCAN+U (U = 1 eV on uranium)", "starting_structure": "a measured one from the Crystallography Open Database"}, "ground_state": {"method": "r²SCAN+U", "program": "dft", "energy_above_hull_meV_per_atom": 7, "magnetic_order": "ferromagnetic", "kind_of_order_is_decided_in_this_method": false}, "notes_on_the_results": {"notes": ["The conduction band comes within 0.02 eV of its bottom at the zone-boundary point k = (0.5, 0, 0) too.", "Electrons, whose edge lies at the zone-boundary point k = (0.5, 0.5, 0): 34.3 mₑ along c, 230 normal to the bc plane and 430 along b, with a harmonic mean of 84. Their band comes within 0.02 eV of that edge at the zone-boundary point k = (0.5, 0, 0), where the gap counts as direct. Their density-of-states mass, that of one band with both spins which would hold as many carriers as all their valleys do, is 15.2 mₑ. Two bands of one spin meet at the edge, to within 5 meV. The other spin's edge lies about 0.93 eV higher.", "The valence band comes within 0.02 eV of its top at the zone-boundary point k = (0.5, 0, 0) too.", "Holes, whose edge lies at Γ: 8.80 mₑ along c, 150 along b and 310 normal to the bc plane, with a harmonic mean of 24.3. Their band comes within 0.02 eV of that edge at the zone-boundary point k = (0.5, 0, 0), where the gap counts as direct. Their density-of-states mass, that of one band with both spins which would hold as many carriers as all their valleys do, is 11.3 mₑ. At the edge's own wavevector, the next band of its spin lies 0.02 eV lower. Among the states within 0.1 eV of the edge, that vertical distance falls to zero. The other spin's edge lies about 2.16 eV lower.", "HSE06 puts the conduction bottom at Γ, so the electrons' masses may differ from these.", "The gap of these bands, 1.83 eV, is well under HSE06's, 3.41, so their edges may be other states than the real ones, or have other shapes.", "A check of the slopes at some points suggests that the interpolation makes the holes about 12% too heavy.", "The remaining notes are on the crystal's structure and ground state.", "The crystal lies 7 meV per atom above another structure of this formula, in space group P2_1/c too but with its atoms arranged differently.", "The magnetic order is undecided, since the lowest states are too close to rank with confidence.", "The ground state's band edges weren't searched for again with spin–orbit coupling, so its gap with that may be too wide."], "on_the_method": {"known_error": "We have no test on magnets or on bands as narrow as its electrons' and holes', whose masses depend strongly on the functional and the U, and whose real carriers often hop as small polarons."}}, "run_times": {"this_property": ["r²SCAN+U single point with band energies, 7 runs (56 atoms, 48 k-points, spin-polarised): from 5.2 min (bands at 24 k-points) to 29 min (bands at 160 k-points) on 16 vCPUs, summing to 1.8 h.", "BoltzTraP2, band interpolation and Boltzmann transport (56 atoms, 34 bands, 76 irreducible k-points): 6 s on 4 vCPUs (AMD EPYC).", "Together these used 29 vCPU-hours."]}}